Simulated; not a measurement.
{"material": "amorphous SiO₂/largely crystalline HfO₂ with an oxide layer of 75% Th and 25% Mg", "family": "dipole layers between amorphous silica and largely crystalline hafnia", "design": {"dopant": "Th", "codopant": "Mg", "share": 25}, "added_cations_1e14_per_cm2": {"Mg": 1.81, "Th": 5.44}, "method": "Learned potentials made this structure. NEP89 quenched the two films, and PET-MAD relaxed them, and then, with every mass set to 25 u, melted the middle of the stack at 5000 K, held it at 3200 K for 4.5 ps, cooled it to 1400 K in 9 ps and then to 100 K, and relaxed it. r²SCAN at 500 eV (PAW, Γ point, dipole correction) then relaxed it for up to 12 steps, towards 0.12 eV/Å. Atoms tagged 0 stayed where the potentials put them, and those tagged 2 moved as one body. The undoped stacks' and crystalline oxides' values were calculated beforehand in the DFT code, with the same PAW files. A threshold shift is the vacuum step of a blank, which is the same stack with a layer of HfO₂, less this stack's.", "check_against_measurements": "This method missed its check: for six elements, differences between mean shifts were 0.32 V off, where 0.25 was allowed and predicting no change gives 0.44. That supports a large change's direction, and not its size. The other quantities are unchecked. No measured shift was compared for Th.", "limits": "There is no silicon channel, gate metal or fixed charge, and the layer was put at the interface by hand. The potentials have no explicit long-range electrostatics. PET-MAD's energies favour large dipoles more than r²SCAN's do, so it probably exaggerates differences between layers. The slab's free faces can set its gap. The melt's height is fixed by an assumed volume for each oxide, which the added thickness mostly repeats.", "note": "This is one small glass. Its step scatters from glass to glass by 0.6 to 1.2 V, depending on the layer, so only the mean of many is a prediction. A state's shares are as the DFT code divides it among the atoms, and another division would give other shares.", "zero_of_the_shifts": "The blank only adds HfO₂ to HfO₂, which should shift nothing, yet its vacuum step lies 0.26 ± 0.05 V from that of the stack with no layer, for an unknown cause. So the zero of these shifts is unsure by about that much, and those from the blank were mostly more negative than the measured ones.", "threshold_shift_of_all_cells_V": {"mean": -0.426, "standard_error": 0.066, "cells": 126, "mean_from_the_stack_with_no_layer": -0.151}, "r2SCAN": {"vacuum_step_hafnia_less_silica_eV": -0.865, "slab_gap_eV": 3.857, "highest_filled_state_shares": {"Si": 0.0, "O": 0.96, "Hf": 0.03, "Th": 0.01, "Mg": 0.0}, "lowest_empty_state_shares": {"Si": 0.0, "O": 0.4, "Hf": 0.59, "Th": 0.01, "Mg": 0.0}, "threshold_shift_V": -0.383, "largest_force_left_eV_per_angstrom": 0.13, "dopants": {"Mg": {"effective_coordination_number": 3.57, "oxygen_bond_angstrom": 1.973, "share_of_its_oxygens_on_Si": 0.75, "share_of_its_oxygens_on_Hf": 0.38}, "Th": {"effective_coordination_number": 5.28, "oxygen_bond_angstrom": 2.327, "share_of_its_oxygens_on_Si": 0.39, "share_of_its_oxygens_on_Hf": 0.71}}, "Si_O_Si_bridges": 39, "oxygens_on_one_Si": 18, "O_O_bonds": 0}, "structure_from_the_learned_potentials": {"cell_angstrom": [10.5, 10.5, 29.0], "elements": "Si O O O O O O Si O Si O O Si O Si Si O O O O O O O Si O Si Si Si O Si O O Si O Si O O O Si Si O O O O O O Si Si O O O O O O Si Si O O O O O Si Si O O O O Si O Si O Si Hf O O Hf O O Hf Hf Hf O O Hf O O Hf O O O O O O Hf Hf O O Hf O O O O O O O O Hf O O Hf O O Hf Hf O O Hf O O O O O O Hf O Hf O O O Hf O O O Hf Hf Hf Hf O O O O O Hf Hf O Th O O Th Th O O O O Th O Th O O O Mg O Mg O Th O", "tags": "1110101010101110100110010101011000111110100101100001110011010011010000012111122211122211212122121112111211122212212212112221211112122121212122221111111111111111111111", "positions_angstrom": [[8.828, 1.503, 11.224], [2.557, 7.489, 11.516], [4.33, 2.094, 15.696], [4.388, 4.452, 5.985], [9.564, 8.203, 17.227], [7.135, 4.186, 5.918], [5.38, 3.252, 11.067], [8.097, 5.47, 6.293], [8.109, 9.008, 12.476], [2.338, 1.19, 5.729], [6.144, 1.23, 9.711], [5.652, 2.505, 7.362], [5.686, 6.315, 8.961], [7.144, 6.706, 9.627], [8.99, 4.331, 11.289], [0.326, 8.301, 8.354], [10.475, 8.426, 11.774], [5.387, 7.601, 7.963], [7.51, 8.94, 6.896], [9.149, 6.72, 13.148], [6.59, 0.941, 14.901], [2.685, 3.723, 7.697], [7.8, 0.941, 7.487], [5.853, 2.347, 15.106], [9.202, 10.196, 5.341], [10.199, 1.7, 16.708], [0.176, 9.542, 5.672], [9.678, 5.349, 13.776], [9.549, 5.746, 5.592], [4.836, 1.811, 10.508], [10.072, 4.383, 12.515], [5.148, 8.707, 5.701], [6.307, 1.23, 8.134], [0.181, 9.492, 7.286], [1.502, 8.664, 11.177], [7.512, 4.456, 11.98], [9.334, 7.836, 9.046], [4.549, 6.328, 10.089], [8.628, 6.299, 9.128], [5.132, 10.328, 5.957], [8.714, 0.289, 10.234], [1.743, 5.409, 5.757], [5.978, 4.854, 8.199], [0.441, 5.474, 14.813], [0.517, 6.892, 7.564], [3.599, 1.967, 9.451], [6.52, 3.181, 12.23], [0.481, 6.482, 5.99], [0.49, 7.967, 5.204], [2.345, 2.781, 5.272], [3.814, 0.568, 5.412], [2.761, 4.144, 16.176], [1.305, 8.645, 9.54], [2.358, 3.064, 13.601], [2.765, 4.144, 6.127], [6.256, 7.944, 6.632], [9.391, 5.561, 10.319], [5.801, 3.191, 13.676], [8.501, 5.274, 7.869], [0.146, 2.758, 15.535], [6.557, 0.323, 5.294], [7.849, 10.387, 6.225], [4.177, 7.077, 11.523], [1.98, 10.105, 11.619], [1.267, 0.123, 5.1], [1.191, 2.408, 9.622], [5.297, 0.058, 7.583], [2.272, 2.344, 8.442], [1.971, 1.234, 7.313], [5.749, 4.013, 6.808], [7.004, 6.656, 6.013], [9.432, 8.312, 13.106], [10.075, 2.227, 23.465], [10.049, 1.186, 19.616], [4.726, 3.918, 20.25], [1.314, 5.709, 19.578], [2.264, 0.38, 20.276], [3.677, 3.976, 23.892], [2.235, 7.475, 22.37], [4.826, 5.724, 23.458], [2.324, 2.221, 15.388], [9.988, 8.816, 14.501], [6.111, 5.63, 18.746], [10.074, 5.726, 23.474], [6.075, 5.725, 21.873], [6.117, 0.474, 23.839], [5.024, 1.93, 20.016], [1.747, 3.88, 20.278], [8.926, 7.478, 23.9], [3.244, 5.641, 18.758], [8.929, 0.483, 23.9], [4.728, 10.451, 19.532], [8.927, 3.975, 23.895], [4.824, 9.222, 23.464], [3.136, 9.137, 19.295], [0.825, 9.22, 21.888], [1.233, 9.305, 18.389], [1.466, 2.002, 19.486], [8.12, 3.943, 20.12], [0.868, 3.978, 23.838], [7.581, 7.628, 20.166], [6.362, 3.51, 16.129], [1.83, 0.378, 14.943], [3.353, 9.223, 22.076], [9.602, 0.292, 16.297], [8.336, 5.481, 17.295], [4.707, 5.917, 20.103], [8.604, 2.228, 22.076], [0.869, 0.476, 23.838], [7.49, 7.477, 22.366], [2.562, 7.412, 15.309], [3.677, 7.474, 23.89], [10.076, 9.226, 23.475], [8.107, 5.787, 19.232], [8.604, 9.229, 22.089], [3.349, 5.725, 22.075], [9.922, 4.523, 16.446], [0.832, 2.225, 21.882], [3.531, 8.883, 17.359], [7.144, 0.627, 20.354], [0.823, 5.729, 21.886], [3.356, 2.224, 22.081], [6.118, 3.981, 23.838], [8.245, 2.055, 19.322], [3.678, 0.473, 23.894], [6.384, 9.261, 19.509], [8.151, 10.037, 18.481], [10.142, 1.398, 12.187], [6.316, 8.696, 17.546], [7.492, 0.478, 22.372], [4.774, 7.93, 19.82], [8.602, 5.728, 22.085], [6.117, 7.471, 23.834], [4.943, 8.13, 16.065], [7.488, 3.978, 22.366], [8.135, 9.306, 16.513], [4.824, 2.225, 23.471], [9.131, 2.68, 17.504], [6.078, 2.231, 21.888], [0.596, 4.9, 17.924], [0.868, 7.477, 23.848], [6.078, 9.221, 21.881], [2.239, 3.974, 22.366], [2.241, 0.474, 22.367], [4.238, 5.988, 12.71], [1.248, 9.076, 16.025], [6.298, 2.378, 18.61], [9.967, 6.677, 19.596], [4.562, 3.969, 17.564], [9.932, 8.997, 19.507], [5.136, 8.34, 11.765], [3.426, 2.285, 18.728], [7.425, 1.784, 12.138], [8.551, 4.78, 14.779], [2.961, 5.508, 14.421], [9.002, 2.961, 10.463], [1.729, 1.742, 11.755], [4.421, 0.95, 11.8], [2.132, 7.522, 20.257], [5.044, 6.065, 15.842], [8.697, 8.993, 10.599], [1.168, 1.624, 17.454], [6.95, 5.345, 15.748], [4.433, 9.256, 14.549], [5.936, 9.896, 13.187], [6.892, 8.476, 15.113]]}, "structure_after_r2SCAN": {"cell_angstrom": [10.5, 10.5, 29.0], "elements": "Si O O O O O O Si O Si O O Si O Si Si O O O O O O O Si O Si Si Si O Si O O Si O Si O O O Si Si O O O O O O Si Si O O O O O O Si Si O O O O O Si Si O O O O Si O Si O Si Hf O O Hf O O Hf Hf Hf O O Hf O O Hf O O O O O O Hf Hf O O Hf O O O O O O O O Hf O O Hf O O Hf Hf O O Hf O O O O O O Hf O Hf O O O Hf O O O Hf Hf Hf Hf O O O O O Hf Hf O Th O O Th Th O O O O Th O Th O O O Mg O Mg O Th O", "tags": "1110101010101110100110010101011000111110100101100001110011010011010000012111122211122211212122121112111211122212212212112221211112122121212122221111111111111111111111", "positions_angstrom": [[8.895, 1.466, 11.135], [2.55, 7.429, 11.541], [4.319, 2.182, 15.664], [4.388, 4.452, 5.985], [9.181, 8.662, 17.129], [7.135, 4.186, 5.918], [5.411, 3.224, 11.039], [8.097, 5.47, 6.293], [8.117, 9.12, 12.356], [2.338, 1.19, 5.729], [6.152, 1.195, 9.708], [5.652, 2.505, 7.362], [5.688, 6.313, 8.957], [7.148, 6.724, 9.613], [9.009, 4.302, 11.249], [0.326, 8.301, 8.354], [10.462, 8.388, 11.604], [5.387, 7.601, 7.963], [7.51, 8.94, 6.896], [9.038, 6.8, 12.981], [6.713, 1.008, 15.239], [2.685, 3.723, 7.697], [7.8, 0.941, 7.487], [5.873, 2.402, 15.174], [9.202, 10.196, 5.341], [10.122, 1.918, 16.455], [0.176, 9.542, 5.672], [9.599, 5.47, 13.664], [9.549, 5.746, 5.592], [4.828, 1.815, 10.453], [10.065, 4.437, 12.485], [5.148, 8.707, 5.701], [6.307, 1.23, 8.134], [0.181, 9.492, 7.286], [1.519, 8.619, 11.117], [7.528, 4.384, 11.943], [9.331, 7.839, 9.017], [4.544, 6.317, 10.074], [8.632, 6.299, 9.119], [5.132, 10.328, 5.957], [8.783, 0.301, 10.086], [1.743, 5.409, 5.757], [5.978, 4.854, 8.199], [0.339, 5.695, 14.705], [0.517, 6.892, 7.564], [3.656, 1.972, 9.354], [6.566, 3.089, 12.181], [0.481, 6.482, 5.99], [0.49, 7.967, 5.204], [2.345, 2.781, 5.272], [3.814, 0.568, 5.412], [2.728, 4.345, 16.028], [1.39, 8.586, 9.478], [2.387, 3.252, 13.52], [2.765, 4.144, 6.127], [6.256, 7.944, 6.632], [9.394, 5.545, 10.291], [5.858, 2.933, 13.614], [8.501, 5.274, 7.869], [0.124, 3.012, 15.353], [6.557, 0.323, 5.294], [7.849, 10.387, 6.225], [4.2, 7.075, 11.504], [2.002, 10.039, 11.588], [1.267, 0.123, 5.1], [1.252, 2.389, 9.673], [5.297, 0.058, 7.583], [2.272, 2.344, 8.442], [1.971, 1.234, 7.313], [5.749, 4.013, 6.808], [7.004, 6.656, 6.013], [9.437, 8.367, 12.93], [9.917, 2.529, 23.299], [9.888, 1.451, 19.424], [4.55, 4.246, 20.081], [1.155, 6.009, 19.4], [2.068, 0.688, 20.1], [3.519, 4.278, 23.726], [2.077, 7.776, 22.204], [4.668, 6.026, 23.292], [2.322, 2.418, 15.304], [10.127, 8.851, 14.264], [5.948, 5.972, 18.637], [9.916, 6.028, 23.308], [5.917, 6.027, 21.707], [5.959, 0.776, 23.673], [4.824, 2.25, 19.888], [1.558, 4.186, 20.117], [8.768, 7.779, 23.734], [3.101, 5.943, 18.577], [8.771, 0.785, 23.734], [4.521, 10.782, 19.375], [8.769, 4.277, 23.729], [4.666, 9.523, 23.298], [2.939, 9.447, 19.135], [0.667, 9.521, 21.722], [1.05, 9.486, 18.209], [1.304, 2.308, 19.296], [7.981, 4.216, 19.902], [0.71, 4.28, 23.672], [7.442, 8.003, 19.954], [6.285, 3.743, 15.998], [1.778, 0.647, 14.637], [3.195, 9.525, 21.91], [9.56, 0.514, 15.991], [8.207, 5.702, 17.16], [4.505, 6.264, 19.958], [8.446, 2.529, 21.91], [0.711, 0.778, 23.672], [7.332, 7.778, 22.2], [2.59, 7.674, 15.212], [3.519, 7.776, 23.725], [9.918, 9.527, 23.309], [7.951, 6.072, 19.074], [8.446, 9.53, 21.923], [3.191, 6.026, 21.909], [9.78, 4.714, 16.327], [0.674, 2.527, 21.717], [3.35, 9.24, 17.197], [6.99, 0.903, 20.219], [0.665, 6.031, 21.72], [3.198, 2.525, 21.916], [5.96, 4.283, 23.672], [8.064, 2.257, 19.061], [3.52, 0.774, 23.728], [6.168, 9.611, 19.316], [7.845, 10.646, 18.193], [10.157, 1.341, 12.139], [6.075, 9.069, 17.351], [7.334, 0.779, 22.206], [4.61, 8.266, 19.636], [8.444, 6.029, 21.919], [5.959, 7.773, 23.668], [4.704, 8.366, 15.915], [7.33, 4.279, 22.2], [7.772, 9.823, 16.289], [4.666, 2.526, 23.305], [9.038, 2.874, 17.27], [5.92, 2.533, 21.722], [0.495, 5.158, 17.742], [0.71, 7.778, 23.682], [5.92, 9.522, 21.715], [2.081, 4.276, 22.2], [2.083, 0.775, 22.201], [4.324, 6.017, 12.707], [1.171, 9.369, 15.835], [6.091, 2.671, 18.476], [9.814, 6.971, 19.394], [4.487, 4.293, 17.445], [9.656, 9.329, 19.222], [5.122, 8.376, 11.69], [3.244, 2.611, 18.581], [7.471, 1.702, 12.041], [8.45, 4.934, 14.654], [2.812, 5.714, 14.287], [9.051, 2.944, 10.414], [1.785, 1.682, 11.849], [4.377, 0.958, 11.731], [2.044, 7.778, 20.108], [4.944, 6.294, 15.75], [8.579, 9.022, 10.46], [1.066, 1.785, 17.257], [6.849, 5.599, 15.577], [4.322, 9.566, 14.412], [5.909, 9.959, 13.074], [6.72, 8.69, 14.917]]}, "run_times": ["melt and quench of 2 cells with the learned potential PET-MAD, 64 runs (166 atoms): 3,061 to 6,061 s each on 4 vCPUs (AMD EPYC, Intel Xeon).", "r²SCAN relaxation, 127 runs (166 atoms): 162 to 914 s each on 16 vCPUs (AMD EPYC, Intel Xeon).", "HSE06 single point, 4 runs (166 atoms): 492 to 948 s each on 16 vCPUs (AMD EPYC, Intel Xeon)."]}